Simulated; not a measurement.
{"formula": "MgZnTe2", "space_group": "P3m1", "property": "band gap under pressure", "method": {"name": "r²SCAN+rVV10, from cells of slightly less and more volume with the shape and atoms relaxed, at 0 K", "program": "dft", "known_error": "In our tests of r²SCAN on nine mostly stiff crystals without moments, the gap's dE/d ln V was on average 1.0 eV from the measured one and its dE/dP 7 meV per GPa, though a soft crystal's error per GPa can be many times that."}, "notes": ["The slopes leave out spin–orbit coupling, which can change them.", "The remaining notes are on the crystal's structure and ground state.", "The gap in r²SCAN+rVV10 is typically 20 to 30% too narrow, by our tests.", "With spin–orbit coupling a gap in r²SCAN+rVV10 is usually too narrow, so it needn't be nearer the real one than the gap without."], "caution": "The crystal's structure or ground state is in some doubt; see the notes after the results.", "structure": {"cell": {"a": 4.411, "c": 7.3}, "sites": [["Mg", "1a", 0, 0, 0], ["Zn", "1b", "1/3", "2/3", 0.4986], ["Te", "1a", 0, 0, 0.3829], ["Te", "1b", "1/3", "2/3", 0.8605]], "relaxed_in": "r²SCAN+rVV10", "starting_structure": "a calculated one from the Alexandria database"}, "values": {"gap_slope_with_pressure_meV_per_GPa": 77.2, "gap_slope_with_log_volume_eV": -3.38, "least_direct_gap_slope_with_log_volume_eV": -3.38, "hydrostatic_bulk_modulus_GPa": 43.8}, "ground_state": {"method": "r²SCAN+rVV10", "program": "dft", "energy_above_hull_meV_per_atom": 27, "band_gap_eV": 1.84, "band_gap_with_spin_orbit_eV": 1.57, "magnetic_order": "none"}, "notes_on_the_results": {"notes": ["With 2% less and more volume (steps of 0.02 in ln V), and the shape and atoms relaxed, the pressure changes by +0.91 and −0.84 GPa, which is a bulk modulus of 43.8 GPa. Each 1% of volume changes a by 0.36% and c by 0.29%.", "The r²SCAN+rVV10 gap changes by +68 meV when squeezed and by −67 meV when stretched, so dE/d ln V is −3.38 eV and dE/dP is 77.2 meV per GPa.", "The gap stays direct, so the least direct gap has nearly the same slope.", "The remaining notes are on the crystal's structure and ground state.", "Another structure of this formula, one from Alexandria in space group I-42d, lies 11 meV per atom below the crystal."]}, "run_times": {"this_property": ["r²SCAN+rVV10 relaxation in a fixed cell, 5 runs (4 atoms, 375 k-points): from 10 s (1 step) to 20 s (4 steps) on 4 vCPUs (AMD EPYC), summing to 79 s.", "r²SCAN+rVV10 single point with band energies, 3 runs (4 atoms, bands at 46 k-points): from 9 s (108 k-points) to 9 s (75 k-points) on 4 vCPUs (AMD EPYC), summing to 27 s.", "Together these used 7.1 vCPU-minutes."]}}